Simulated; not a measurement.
{"formula": "InBrF2", "space_group": "C2/m", "property": "relaxed structure and formation energy", "method": {"name": "r²SCAN+rVV10", "program": "dft", "known_error": "On layered crystals in our tests, it missed measured formation enthalpies by 0.08 eV per atom and volumes by 1.9% on average; but in 131 F-rich crystals, r²SCAN+rVV10, mostly without a U, made every volume smaller than the measured one, by 6% on average. Its competing phases and elements may have used any of our builds. Put on one zero, their energies agreed within 0.13 meV per atom in nine of ten, but about one magnetic run in fifty ended in another state."}, "notes": ["A learned potential took the relaxation's first steps, and DFT finished it. No distortion of lower symmetry was looked for, except any that an order of spins or orbitals brings, so the crystal may be unstable against one.", "The hull is built from a list of measured and predicted phases of these elements, in the same method. Most of those were relaxed by a learned potential and then loosely by DFT, which in a few left the potential's cell as it was.", "The formation energy is relative to fcc In, solid Br₂ and F₂ molecules.", "Our list of phases has no other structure of this formula, so none was compared.", "The gap of a halide in r²SCAN+rVV10 is typically 25 to 35% too narrow, by our tests."], "structure": {"cell": {"a": 5.504, "b": 11.196, "c": 5.408, "beta": 97.74}, "sites": [["In", "4g", 0, 0.1659, 0], ["Br", "4i", 0.2349, 0, 0.2799], ["F", "8j", 0.2097, 0.2998, 0.2068]], "relaxed_in": "r²SCAN+rVV10", "before_relaxation": {"source": "a calculated one, made by putting other elements into a structure from the Materials Project or the Crystallography Open Database and relaxing it with the learned potential PET-OMat", "space_group": "C2/m", "cell": {"a": 5.678, "b": 11.368, "c": 6.206, "beta": 102.06}, "sites": [["In", "4g", 0, 0.1667, 0], ["Br", "4i", 0.218, 0, 0.2712], ["F", "8j", 0.2237, 0.3012, 0.1818]]}}, "values": {"formation_energy_eV_per_atom": -2.163, "energy_above_hull_meV_per_atom": 66, "cohesive_energy_eV_per_atom": 3.64, "band_gap_eV": 3.33, "gap_is_direct": false, "least_direct_gap_eV": 3.64, "density_g_per_cm3": 4.68, "volume_Å3_per_atom": 20.64, "magnetic_order": "none", "dimensions_of_bonding": 2, "is_polar": false, "nearest_neighbours_Å": {"In–F": 2.11, "In–Br": 2.62}, "neighbours": {"In": "4 F (2 at 2.11 and 2 at 2.12 Å) and 2 Br at 2.62 Å [InF₄Br₂ octahedron, angles 76 to 100°]", "Br": "2 In at 2.62 Å (90° apart)", "F": "2 In at 2.11 and 2.12 Å (104° apart)"}, "shortest_distances_of_other_pairs_Å": {"In–In": 3.33}, "lowest_mixture_of_other_formulas": [{"formula": "InF3", "space_group": "Pnma", "share_of_atoms": 0.667, "formation_energy_eV_per_atom": -2.841, "structure_is_by_analogy": true}, {"formula": "InBr3", "space_group": "C2/m", "share_of_atoms": 0.333, "formation_energy_eV_per_atom": -1.007, "structure_is_from": "the Materials Project"}], "energy_above_that_mixture_meV_per_atom": 66}, "notes_on_the_results": {"notes": ["Through its 2 Br and 4 F, In shares edges with 3 In.", "The strongest bonds, judged by their lengths, form layers, and the shortest contact between those is F–F at 3.34 Å.", "The InF₃ in the mixture lies 9 meV per atom below a measured form, which is in space group R-3c (COD 1535574).", "No moments survive from a start with parallel spins.", "The band gap is indirect, from a point near k = (0.55, 0, −0.46) to Γ. The least direct gap lies at Γ. Here k is in the reciprocal axes of the conventional cell."]}, "run_times": {"relaxation_and_ground_state": ["r²SCAN+rVV10 single point (8 atoms, 48 k-points, spin-polarised): 8 s on 4 vCPUs (AMD EPYC).", "r²SCAN+rVV10 relaxation, 2 runs (8 atoms): 8 s (64 k-points, 2 steps) and 13 s (48 k-points, 10 steps) on 4 vCPUs (Intel Xeon 6975P-C).", "r²SCAN+rVV10 relaxation (8 atoms, 256 k-points, 2 steps): 10 s on 16 vCPUs (Intel Xeon).", "r²SCAN+rVV10 single point with band energies (8 atoms, 64 k-points, bands at 110 k-points): 6 s on 16 vCPUs (Intel Xeon).", "r²SCAN+rVV10 single point with band energies, 2 runs (8 atoms, 64 k-points): 12 s (bands at 23 k-points) and 12 s (bands at 15 k-points) on 4 vCPUs (Intel Xeon).", "Together these used 7.8 vCPU-minutes."]}}